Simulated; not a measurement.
{"formula": "La2Pd3PtSb4", "space_group": "P-4m2", "property": "Mössbauer parameters", "of": {"nucleus": "121Sb"}, "method": {"name": "r²SCAN", "program": "dft", "known_error": "In our tests its isomer shifts missed 16 measured ones by 0.5 mm/s on average, and its quadrupole couplings missed 83 measured ones of various elements, three of them Sb's, by 10% in the median."}, "notes": ["The parameters are for atoms at rest. Velocities are for the γ ray of 37.13 keV. The coupling is eQVzz, for the ground level's tabulated quadrupole moment Q of −543 mb (Stone, IAEA, INDC(NDS)-0833, 2021). A site's number counts its element's sites in the structure's order.", "The isomer shift is against InSb, from the density at the nucleus by a straight line that is fitted to the measured shifts of 16 sites. In our tests that line put InSb itself at +0.47 mm/s, and not at zero. How well it ranks similar crystals hasn't been tested.", "Spin–orbit coupling is left out, which can move the gradients at and beside Pt and Sb. In our tests it moved some heavy elements' by next to nothing, and Bi's in Bi₂Se₃ by over half.", "Where the asymmetry is near 1, the signs and Vzz's axis say little."], "structure": {"cell": {"a": 4.698, "c": 10.412}, "sites": [["La", "2g", 0, 0.5, 0.2398], ["Pd", "1a", 0, 0, 0], ["Pd", "2g", 0, 0.5, 0.6237], ["Pt", "1b", 0.5, 0.5, 0], ["Sb", "1c", 0.5, 0.5, 0.5], ["Sb", "1d", 0, 0, 0.5], ["Sb", "2g", 0, 0.5, 0.8734]], "relaxed_in": "r²SCAN", "starting_structure": "a calculated one from the Alexandria database"}, "values": {"sites": {"Sb1": {"isomer_shift_mm_per_s": -0.41, "quadrupole_coupling_mm_per_s": 8.27, "Vzz_1e21_V_per_m2": -18.9, "asymmetry": 0, "Vzz_axis": "along c"}, "Sb2": {"isomer_shift_mm_per_s": -0.46, "quadrupole_coupling_mm_per_s": 8.31, "Vzz_1e21_V_per_m2": -19.0, "asymmetry": 0, "Vzz_axis": "along c"}, "Sb3": {"isomer_shift_mm_per_s": 1.8, "quadrupole_coupling_mm_per_s": -1.42, "Vzz_1e21_V_per_m2": 3.24, "asymmetry": 0.85, "Vzz_axis": "at right angles to c"}}, "mean_isomer_shift_mm_per_s": 0.68}, "ground_state": {"method": "r²SCAN", "program": "dft", "energy_above_hull_meV_per_atom": 23, "magnetic_order": "none"}, "notes_on_the_results": {"notes": ["By Löwdin's projections, Sb1's valence shell holds 1.64 s and 3.44 p electrons, of which the p orbital along the axis of Vzz holds 1.29 electrons, and the two across it 1.07 each on average; Sb2's valence shell holds 1.64 s and 3.43 p electrons, of which the p orbital along the axis of Vzz holds 1.29 electrons, and the two across it 1.07 each on average; Sb3's valence shell holds 1.54 s and 3.58 p electrons, of which the p orbital along the axis of Vzz holds 1.18 electrons, and the two across it 1.20 each on average. These counts move charge from anions to cations, so they compare only between sites with like neighbours, and to about 0.03 electron. In our tests such counts followed large changes of a gradient, but not always those of about 10%. In a few test crystals an s electron was worth about −19 mm/s of shift, and a p electron +1."]}, "run_times": {"this_property": ["r²SCAN single point with electric field gradients (10 atoms, 1,690 k-points): 27 s on 16 vCPUs (AMD EPYC).", "r²SCAN single point with electric field gradients (10 atoms, 784 k-points): 62 s on 4 vCPUs (AMD EPYC).", "r²SCAN single point (10 atoms, 384 k-points): 51 s on 4 vCPUs (AMD EPYC).", "Together these used 15 vCPU-minutes."]}}